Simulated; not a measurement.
{"material": "Nb(110) on Ti-ended Ti₂SnC(0001) (211 MAX structure)", "family": "metal films on conducting carbides and nitrides", "design": {"metal": "Nb(110)", "substrate": "Ti2SnC(0001):Ti"}, "interface": "Nb(110) on Ti-ended Ti₂SnC(0001) (211 MAX structure)", "metal_structure": "bcc", "model": "A clean film on a clean face, at 0 K. It is strained to a common cell with at least six of its atoms to a layer, and never to a smaller one or a multiple of that, even where the two lattices match, so it usually meets the face at many different sites. The work of adhesion is the work to part them, or twice the metal's surface energy if that is less. The contact angle follows from it by the Young–Dupré equation.", "method": "r²SCAN+rVV10 with PAW at 450 eV, in the DFT code. The learned potential PET-MAD searched for the face's reconstruction and the film's placing, and DFT relaxed the lowest that it found, with the ceramic's lower half held and the film's outer layers rigid. There is no dipole correction. Each material's crystal and surface energy, and an insulator's band edges, were calculated once beforehand, and aren't among this design's timed runs.", "check_against_measurements": {"summary": "The work of adhesion was compared with published wetting, mostly read at second hand (Samsonov 1980, Xiao 1996, Nicholas 1998, Frage 2002, and others). Nearly all is of liquid drops, whose works were divided by 0.78, the median ratio of the liquids' measured tensions to the calculated surface energies. Only six pairs on these crystals were scored, too few for a verdict. Changes between Ag, Cu, Co and Ni on TiN were 0.89 J/m² off, against 1.68 for predicting none. The one change of substrate was 2.7 J/m² off, against a single doubtful angle for Co on ZrN, so the least change is supported only for a change of metal. On TiN and TiC, Ag, Cu, Co and Sn came out 0.5 to 1.2 J/m² too high. Pairs that reacted in the laboratory or were disputed were left out, though some are allowed here, such as Co on TiC. The angle was not scored, and the height is unchecked. Those six are all on the rock salt structure. Two that were found later, Cu on Mo₂C and Ag on Ti₂SnC, were missed by 0.1 and 0.2 J/m². The second was calculated to wet fully, so its value is just twice silver's surface energy. The other structures are unchecked, as are films of Sb, Bi and compounds.", "properties": {"work of adhesion": {"bar": "missed, with an error in a change of 1.30 J/m² where at most 0.45 was allowed, on 4 independent changes where 8 were needed", "least_change_taken_as_resolved": "1.5 J/m²"}}}, "warnings": ["This face's ending names its highest atoms, or an ionic crystal's highest cation, which needn't make up its whole outer plane."], "work_of_adhesion_J_per_m2": 4.39, "work_to_part_J_per_m2": 4.39, "work_to_part_before_sides_relax_J_per_m2": 4.53, "work_to_part_by_PET_MAD_J_per_m2": 4.08, "given_back_as_sides_relax_J_per_m2": {"film": 0.07, "ceramic": 0.06}, "contact_angle_degrees": 40, "metal_surface_energy_J_per_m2": 2.48, "ceramic_surface_energy_mean_of_both_faces_J_per_m2": 2.21, "first_layer_above_highest_ceramic_atom_angstrom": 2.46, "first_layer_to_nearest_ceramic_atom": {"Nb–Ti": {"least_angstrom": 2.88, "mean_angstrom": 2.9, "film_atoms": 10, "film_atoms_near_the_least": 10, "near_means_within_angstrom": 0.35}, "Nb–C": {"least_angstrom": 3.63, "mean_angstrom": 3.76, "film_atoms": 10, "film_atoms_near_the_least": 10, "near_means_within_angstrom": 0.35}, "Nb–Sn": {"least_angstrom": 7.2, "mean_angstrom": 7.21, "film_atoms": 10, "film_atoms_near_the_least": 10, "near_means_within_angstrom": 0.35}}, "in_the_top_angstrom_of_a_cell_of_the_bare_face": "1 Ti", "area_angstrom2": 77.6, "film_principal_strains": [0.0158, -0.0047], "angle_as_laid_between_film_shortest_in_plane_bond_and_face_shortest_repeat_degrees": 0.0, "k_mesh": [5, 2, 1], "crystals": ["Ti₂SnC is indexed in P63/mmc, with a = 3.156 Å, c = 13.692 Å, as DFT relaxed it. It started from the Materials Project's entry mp-3871, which PET-MAD relaxed first."], "structure_relaxed_by_PET_MAD": {"cell_angstrom": [[4.734, 2.733, 0.0], [-4.734, 13.666, 0.0], [0.0, 0.0, 32.158]], "elements": ["Ti", "Ti", "Ti", "Ti", "Ti", "Ti", "Ti", "Ti", "Ti", "C", "C", "C", "C", "C", "C", "C", "C", "C", "Ti", "Ti", "Ti", "Ti", "Ti", "Ti", "Ti", "Ti", "Ti", "Sn", "Sn", "Sn", "Sn", "Sn", "Sn", "Sn", "Sn", "Sn", "Ti", "Ti", "Ti", "Ti", "Ti", "Ti", "Ti", "Ti", "Ti", "C", "C", "C", "C", "C", "C", "C", "C", "C", "Ti", "Ti", "Ti", "Ti", "Ti", "Ti", "Ti", "Ti", "Ti", "Sn", "Sn", "Sn", "Sn", "Sn", "Sn", "Sn", "Sn", "Sn", "Nb", "Nb", "Nb", "Nb", "Nb", "Nb", "Nb", "Nb", "Nb", "Nb", "Nb", "Nb", "Nb", "Nb", "Nb", "Nb", "Nb", "Nb", "Nb", "Nb", "Nb", "Nb", "Nb", "Nb", "Nb", "Nb", "Nb", "Nb", "Nb", "Nb", "Nb", "Nb", "Nb", "Nb", "Nb", "Nb", "Nb", "Nb", "Nb", "Nb"], "positions_angstrom": [[-3.188, 9.094, 17.152], [-1.571, 11.878, 17.161], [-1.617, 6.327, 17.151], [-0.047, 9.063, 17.153], [-0.001, 3.634, 17.152], [1.556, 6.343, 17.151], [0.036, 14.63, 17.164], [-3.121, 14.615, 17.16], [3.176, 3.66, 17.155], [-3.145, 10.94, 16.009], [-1.55, 13.69, 16.001], [-1.609, 8.169, 16.007], [-0.015, 10.916, 16.011], [-0.019, 5.446, 15.999], [1.547, 8.168, 16.003], [-4.706, 13.69, 15.996], [1.594, 2.745, 15.994], [3.155, 5.462, 15.995], [-1.586, 10.012, 14.915], [0.011, 12.758, 14.914], [-0.026, 7.267, 14.904], [1.554, 10.0, 14.91], [1.575, 4.556, 14.897], [-1.596, 4.543, 14.899], [-3.134, 12.767, 14.906], [-1.557, 15.504, 14.9], [0.012, 1.833, 14.897], [-3.157, 9.102, 12.557], [-1.572, 11.838, 12.558], [-1.587, 6.366, 12.552], [-0.007, 9.1, 12.555], [-0.0, 3.637, 12.549], [1.572, 6.368, 12.55], [0.011, 14.573, 12.557], [1.588, 0.907, 12.554], [3.162, 3.64, 12.551], [-1.578, 10.022, 10.214], [0.0, 12.755, 10.214], [0.0, 7.289, 10.214], [1.578, 10.022, 10.214], [1.578, 4.556, 10.214], [-1.578, 4.556, 10.214], [-3.156, 12.755, 10.214], [3.156, 1.822, 10.214], [0.0, 1.822, 10.214], [-3.156, 10.933, 9.098], [-1.578, 13.666, 9.098], [-1.578, 8.2, 9.098], [-0.0, 10.933, 9.098], [-0.0, 5.467, 9.098], [1.578, 8.2, 9.098], [4.734, 2.733, 9.098], [1.578, 2.733, 9.098], [3.156, 5.467, 9.098], [-3.156, 9.111, 7.999], [-1.578, 11.844, 7.999], [-1.578, 6.378, 7.999], [0.0, 9.111, 7.999], [0.0, 3.644, 7.999], [1.578, 6.378, 7.999], [0.0, 14.578, 7.999], [1.578, 0.911, 7.999], [3.156, 3.644, 7.999], [-1.573, 10.019, 5.5], [0.005, 12.752, 5.5], [0.005, 7.286, 5.5], [1.583, 10.019, 5.5], [1.583, 4.552, 5.5], [-1.573, 4.552, 5.5], [-3.151, 12.752, 5.5], [-1.573, 15.486, 5.5], [0.005, 1.819, 5.5], [4.599, 8.773, 19.627], [3.104, 6.291, 19.621], [6.327, 6.532, 19.62], [2.723, 10.957, 19.64], [6.058, 11.24, 19.633], [1.952, 15.495, 19.635], [0.612, 13.056, 19.64], [4.055, 13.377, 19.648], [0.091, 17.705, 19.621], [3.362, 17.959, 19.623], [6.142, 8.872, 21.956], [4.697, 6.398, 21.954], [3.253, 3.924, 21.954], [4.262, 11.07, 21.97], [2.844, 8.608, 21.96], [3.725, 15.675, 21.977], [2.327, 13.231, 21.984], [0.932, 10.788, 21.982], [1.817, 17.856, 21.957], [0.397, 15.394, 21.965], [4.452, 8.724, 24.327], [3.032, 6.264, 24.327], [6.346, 6.538, 24.327], [2.558, 10.911, 24.327], [5.872, 11.184, 24.327], [2.085, 15.558, 24.327], [0.665, 13.098, 24.327], [3.979, 13.371, 24.327], [0.191, 17.744, 24.327], [3.505, 18.018, 24.327], [6.109, 8.861, 26.658], [4.689, 6.401, 26.658], [3.269, 3.941, 26.658], [4.215, 11.048, 26.658], [2.795, 8.588, 26.658], [3.742, 15.694, 26.658], [2.322, 13.234, 26.658], [0.902, 10.774, 26.658], [1.848, 17.881, 26.658], [0.428, 15.421, 26.658]]}, "structure_relaxed_by_DFT": {"cell_angstrom": [[4.734, 2.733, 0.0], [-4.734, 13.666, 0.0], [0.0, 0.0, 32.158]], "elements": ["Ti", "Ti", "Ti", "Ti", "Ti", "Ti", "Ti", "Ti", "Ti", "C", "C", "C", "C", "C", "C", "C", "C", "C", "Ti", "Ti", "Ti", "Ti", "Ti", "Ti", "Ti", "Ti", "Ti", "Sn", "Sn", "Sn", "Sn", "Sn", "Sn", "Sn", "Sn", "Sn", "Ti", "Ti", "Ti", "Ti", "Ti", "Ti", "Ti", "Ti", "Ti", "C", "C", "C", "C", "C", "C", "C", "C", "C", "Ti", "Ti", "Ti", "Ti", "Ti", "Ti", "Ti", "Ti", "Ti", "Sn", "Sn", "Sn", "Sn", "Sn", "Sn", "Sn", "Sn", "Sn", "Nb", "Nb", "Nb", "Nb", "Nb", "Nb", "Nb", "Nb", "Nb", "Nb", "Nb", "Nb", "Nb", "Nb", "Nb", "Nb", "Nb", "Nb", "Nb", "Nb", "Nb", "Nb", "Nb", "Nb", "Nb", "Nb", "Nb", "Nb", "Nb", "Nb", "Nb", "Nb", "Nb", "Nb", "Nb", "Nb", "Nb", "Nb", "Nb", "Nb"], "positions_angstrom": [[-3.192, 9.108, 17.124], [-1.594, 11.89, 17.126], [-1.603, 6.341, 17.116], [-0.035, 9.077, 17.122], [-0.004, 3.648, 17.114], [1.563, 6.356, 17.114], [0.011, 14.644, 17.13], [-3.141, 14.632, 17.125], [3.163, 3.675, 17.118], [-3.166, 10.951, 15.978], [-1.57, 13.702, 15.964], [-1.611, 8.187, 15.989], [-0.029, 10.931, 15.991], [-0.017, 5.461, 15.963], [1.552, 8.186, 15.976], [-4.722, 13.704, 15.956], [1.584, 2.758, 15.952], [3.151, 5.475, 15.955], [-1.594, 10.027, 14.885], [-0.004, 12.772, 14.882], [-0.024, 7.286, 14.871], [1.554, 10.019, 14.881], [1.57, 4.566, 14.856], [-1.596, 4.557, 14.861], [-3.152, 12.78, 14.873], [-1.571, 15.514, 14.864], [0.002, 1.842, 14.858], [-3.163, 9.114, 12.545], [-1.58, 11.849, 12.544], [-1.589, 6.382, 12.538], [-0.01, 9.114, 12.542], [-0.005, 3.652, 12.531], [1.569, 6.384, 12.533], [0.001, 14.585, 12.54], [1.579, 0.92, 12.536], [3.155, 3.653, 12.532], [-1.578, 10.022, 10.214], [0.0, 12.755, 10.214], [0.0, 7.289, 10.214], [1.578, 10.022, 10.214], [1.578, 4.556, 10.214], [-1.578, 4.556, 10.214], [-3.156, 12.755, 10.214], [3.156, 1.822, 10.214], [0.0, 1.822, 10.214], [-3.156, 10.933, 9.098], [-1.578, 13.666, 9.098], [-1.578, 8.2, 9.098], [-0.0, 10.933, 9.098], [-0.0, 5.467, 9.098], [1.578, 8.2, 9.098], [4.734, 2.733, 9.098], [1.578, 2.733, 9.098], [3.156, 5.467, 9.098], [-3.156, 9.111, 7.999], [-1.578, 11.844, 7.999], [-1.578, 6.378, 7.999], [0.0, 9.111, 7.999], [0.0, 3.644, 7.999], [1.578, 6.378, 7.999], [0.0, 14.578, 7.999], [1.578, 0.911, 7.999], [3.156, 3.644, 7.999], [-1.573, 10.019, 5.5], [0.005, 12.752, 5.5], [0.005, 7.286, 5.5], [1.583, 10.019, 5.5], [1.583, 4.552, 5.5], [-1.573, 4.552, 5.5], [-3.151, 12.752, 5.5], [-1.573, 15.486, 5.5], [0.005, 1.819, 5.5], [4.616, 8.77, 19.582], [3.106, 6.27, 19.579], [6.313, 6.501, 19.581], [2.745, 10.966, 19.595], [6.081, 11.247, 19.592], [1.949, 15.508, 19.602], [0.631, 13.084, 19.594], [4.073, 13.398, 19.591], [0.07, 17.677, 19.59], [3.343, 17.945, 19.601], [6.149, 8.878, 21.847], [4.7, 6.383, 21.847], [3.252, 3.891, 21.856], [4.285, 11.101, 21.882], [2.858, 8.633, 21.86], [3.725, 15.642, 21.905], [2.342, 13.228, 21.906], [0.957, 10.81, 21.899], [1.813, 17.808, 21.87], [0.391, 15.345, 21.89], [4.461, 8.712, 24.178], [3.041, 6.252, 24.178], [6.355, 6.526, 24.178], [2.568, 10.899, 24.178], [5.882, 11.172, 24.178], [2.094, 15.545, 24.178], [0.674, 13.085, 24.178], [3.988, 13.359, 24.178], [0.2, 17.732, 24.178], [3.514, 18.005, 24.178], [6.118, 8.849, 26.508], [4.698, 6.389, 26.508], [3.278, 3.929, 26.508], [4.225, 11.036, 26.508], [2.804, 8.576, 26.508], [3.751, 15.682, 26.508], [2.331, 13.222, 26.508], [0.911, 10.762, 26.508], [1.858, 17.869, 26.508], [0.437, 15.409, 26.508]]}, "run_times": ["search of a film's placings with PET-MAD (112 atoms): 47 s on 16 vCPUs (AMD EPYC).", "r²SCAN+rVV10 relaxation of a slab, 5 runs (40 to 112 atoms): 51 to 295 s each on 16 vCPUs (AMD EPYC, Intel Xeon)."]}